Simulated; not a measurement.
{"formula": "Mg7SiN6", "space_group": "Ibam", "property": "phonon spectrum", "method": {"name": "harmonic phonons by finite displacements in r²SCAN", "program": "The DFT code for the forces and phonopy 4.13 for the interpolation, with our own scripts for the force constants and sums", "known_error": "In our tests of r²SCAN on insulators without moments, the highest optical frequency at Γ, without any longitudinal shift, was typically 1.3% from the measured one (91 crystals) and the entropy at 298 K 1.2% (62), with nine in ten within about 6 and 4%, but one soft polar mode was 30% too low."}, "notes": ["The force constants are from frozen waves at 5 distinct wavevectors, on a superlattice that is at least 10 Å across.", "The LO–TO splitting is from Born charges and ε∞ found by perturbation theory with r²SCAN.", "The optical frequencies at Γ are without the shift of the longitudinal modes.", "The sums over the modes are given whether or not the crystal survives to each temperature, and leave out anharmonicity and thermal expansion.", "An instability between the calculated wavevectors could be missed, as could a weak one to a uniform strain.", "The Debye temperature is that of a Debye spectrum with the same mean frequency, and can lie far from the usual one, which rests on the sound waves.", "The dispersion's lines are in the reciprocal axes of the conventional cell, and run from Γ up to the wave that doubles the primitive cell. A point with * is interpolated, which is least sure for the lowest branches, and can make a real mode imaginary. At ζ = 0 the longitudinal modes have their shift for that direction.", "Wavevectors q are in the reciprocal axes of the conventional cell.", "The remaining notes are on the crystal's structure and ground state.", "The gap in r²SCAN is typically 20 to 30% too narrow, by our tests."], "values": {"has_imaginary_modes": false, "highest_frequency_cm-1": 921, "optical_frequencies_at_gamma_cm-1": [130, 133, 160, 171, 179, 186, 195, 199, 201, 201, 205, 213, 219, 238, 238, 246, 250, 250, 257, 263, 263, 267, 288, 299, 304, 317, 326, 329, 334, 344, 345, 346, 362, 368, 377, 380, 380, 392, 393, 401, 404, 407, 418, 429, 430, 433, 435, 444, 447, 449, 462, 468, 468, 469, 472, 474, 477, 481, 496, 511, 521, 523, 525, 527, 552, 571, 585, 589, 601, 602, 608, 617, 630, 798, 813, 839, 846, 851, 863, 863, 864], "highest_longitudinal_frequency_at_gamma_cm-1": 921, "frequencies_at_zone_boundary_cm-1": {"q = (1/2, 1/2, 0)": [49, 117, 146, 152, 172, 182, 186, 187, 195, 208, 211, 212, 226, 232, 232, 242, 247, 247, 261, 267, 274, 281, 289, 291, 293, 300, 308, 315, 324, 325, 326, 333, 335, 340, 344, 347, 348, 357, 365, 365, 368, 390, 390, 390, 411, 417, 418, 422, 427, 435, 440, 441, 441, 452, 458, 460, 462, 463, 476, 479, 487, 497, 500, 511, 534, 538, 550, 558, 562, 565, 582, 604, 612, 617, 644, 654, 808, 828, 837, 852, 857, 859, 867, 882], "q = (0, 1/2, 1/2)": [104, 104, 115, 115, 151, 151, 170, 170, 185, 185, 189, 189, 199, 199, 209, 209, 226, 226, 233, 233, 256, 256, 265, 265, 302, 302, 315, 315, 315, 315, 330, 330, 338, 338, 354, 354, 370, 370, 380, 380, 391, 391, 401, 401, 412, 412, 422, 422, 441, 441, 448, 448, 456, 456, 464, 464, 473, 473, 485, 485, 499, 499, 529, 529, 534, 534, 558, 558, 573, 573, 605, 605, 611, 611, 631, 631, 817, 817, 841, 841, 857, 857, 889, 889], "q = (0, 0, 1)": [106, 128, 138, 143, 149, 153, 163, 166, 167, 182, 189, 193, 193, 201, 212, 215, 217, 224, 224, 233, 240, 257, 269, 286, 290, 306, 310, 311, 315, 324, 325, 326, 330, 352, 357, 359, 362, 367, 368, 372, 374, 399, 404, 412, 414, 416, 428, 431, 437, 438, 447, 449, 449, 459, 460, 464, 472, 476, 485, 486, 486, 499, 523, 532, 543, 552, 561, 563, 569, 576, 597, 601, 602, 620, 632, 640, 799, 835, 837, 848, 854, 859, 863, 909], "q = (1/2, 0, 1/2)": [117, 117, 136, 136, 162, 162, 189, 189, 200, 200, 220, 220, 231, 231, 236, 236, 244, 244, 268, 268, 278, 278, 279, 279, 299, 299, 311, 311, 315, 315, 334, 334, 341, 341, 351, 351, 357, 357, 366, 366, 380, 380, 389, 389, 404, 404, 415, 415, 433, 433, 440, 440, 453, 453, 455, 455, 461, 461, 472, 472, 492, 492, 526, 526, 529, 529, 554, 554, 564, 564, 592, 592, 609, 609, 652, 652, 818, 818, 846, 846, 856, 856, 875, 875]}, "dispersion_cm-1": {"(ζ, 0, 0)": {"ζ = 0": [0, 0, 0, 130, 133, 160, 171, 182, 186, 195, 199, 201, 201, 205, 215, 219, 238, 238, 246, 250, 253, 257, 263, 263, 267, 288, 302, 304, 317, 326, 329, 336, 344, 345, 346, 362, 368, 377, 380, 380, 393, 397, 401, 404, 407, 418, 429, 430, 433, 435, 444, 447, 462, 464, 468, 468, 469, 474, 477, 481, 496, 511, 521, 523, 525, 527, 552, 555, 571, 585, 589, 601, 602, 617, 630, 673, 798, 813, 839, 846, 851, 863, 864, 921], "ζ = 1/2*": [86, 106, 140, 144, 175, 176, 180, 185, 200, 210, 217, 223, 226, 228, 234, 236, 243, 247, 264, 267, 279, 284, 284, 294, 295, 302, 308, 309, 310, 320, 324, 333, 335, 346, 346, 349, 351, 358, 366, 368, 372, 378, 393, 399, 400, 412, 417, 426, 429, 437, 440, 443, 445, 446, 446, 456, 462, 471, 475, 483, 484, 493, 516, 521, 530, 535, 542, 558, 564, 568, 579, 607, 607, 615, 643, 658, 806, 829, 843, 845, 858, 861, 864, 884], "ζ = 1": [106, 128, 138, 143, 149, 153, 163, 166, 167, 182, 189, 193, 193, 201, 212, 215, 217, 224, 224, 233, 240, 257, 269, 286, 290, 306, 310, 311, 315, 324, 325, 326, 330, 352, 357, 359, 362, 367, 368, 372, 374, 399, 404, 412, 414, 416, 428, 431, 437, 438, 447, 449, 449, 459, 460, 464, 472, 476, 485, 486, 486, 499, 523, 532, 543, 552, 561, 563, 569, 576, 597, 601, 602, 620, 632, 640, 799, 835, 837, 848, 854, 859, 863, 909]}, "(0, ζ, 0)": {"ζ = 0": [0, 0, 0, 130, 133, 160, 171, 179, 190, 195, 199, 201, 201, 205, 213, 219, 238, 238, 246, 250, 250, 257, 263, 264, 267, 299, 301, 304, 317, 326, 329, 334, 344, 345, 347, 362, 368, 380, 380, 382, 392, 393, 401, 404, 407, 418, 429, 430, 433, 435, 447, 449, 449, 462, 468, 468, 469, 472, 474, 477, 496, 505, 521, 523, 525, 527, 552, 571, 585, 586, 589, 602, 608, 617, 630, 650, 798, 813, 839, 851, 863, 863, 864, 918], "ζ = 1/2*": [83, 85, 128, 139, 141, 150, 152, 167, 174, 184, 185, 193, 202, 206, 212, 222, 224, 231, 234, 242, 250, 252, 257, 289, 293, 296, 302, 315, 317, 325, 325, 334, 341, 345, 345, 358, 363, 365, 375, 384, 385, 399, 402, 404, 407, 422, 422, 433, 434, 437, 443, 445, 456, 457, 461, 464, 466, 477, 482, 492, 492, 510, 520, 528, 537, 540, 541, 566, 576, 582, 586, 609, 611, 618, 626, 646, 799, 827, 837, 852, 857, 860, 864, 913], "ζ = 1": [106, 128, 138, 143, 149, 153, 163, 166, 167, 182, 189, 193, 193, 201, 212, 215, 217, 224, 224, 233, 240, 257, 269, 286, 290, 306, 310, 311, 315, 324, 325, 326, 330, 352, 357, 359, 362, 367, 368, 372, 374, 399, 404, 412, 414, 416, 428, 431, 437, 438, 447, 449, 449, 459, 460, 464, 472, 476, 485, 486, 486, 499, 523, 532, 543, 552, 561, 563, 569, 576, 597, 601, 602, 620, 632, 640, 799, 835, 837, 848, 854, 859, 863, 909]}, "(0, 0, ζ)": {"ζ = 0": [0, 0, 0, 130, 133, 164, 171, 179, 186, 195, 199, 201, 205, 209, 213, 219, 238, 238, 246, 250, 250, 263, 263, 267, 288, 294, 299, 317, 325, 326, 329, 334, 344, 345, 346, 362, 368, 377, 380, 380, 392, 393, 401, 407, 408, 418, 429, 430, 433, 435, 444, 447, 449, 462, 468, 468, 472, 474, 477, 481, 496, 511, 521, 523, 525, 527, 552, 571, 585, 589, 594, 601, 602, 608, 617, 630, 813, 839, 846, 851, 859, 863, 863, 864], "ζ = 1/2*": [79, 82, 107, 135, 157, 157, 167, 172, 174, 184, 187, 195, 205, 207, 209, 213, 217, 219, 239, 246, 246, 260, 267, 276, 297, 306, 314, 317, 318, 327, 327, 330, 337, 337, 339, 357, 366, 373, 379, 384, 386, 390, 396, 407, 410, 416, 428, 433, 439, 444, 447, 451, 454, 456, 460, 464, 465, 472, 484, 485, 485, 504, 529, 530, 535, 539, 545, 575, 578, 580, 599, 599, 602, 619, 621, 632, 806, 837, 842, 848, 852, 858, 863, 893], "ζ = 1": [106, 128, 138, 143, 149, 153, 163, 166, 167, 182, 189, 193, 193, 201, 212, 215, 217, 224, 224, 233, 240, 257, 269, 286, 290, 306, 310, 311, 315, 324, 325, 326, 330, 352, 357, 359, 362, 367, 368, 372, 374, 399, 404, 412, 414, 416, 428, 431, 437, 438, 447, 449, 449, 459, 460, 464, 472, 476, 485, 486, 486, 499, 523, 532, 543, 552, 561, 563, 569, 576, 597, 601, 602, 620, 632, 640, 799, 835, 837, 848, 854, 859, 863, 909]}}, "density_of_states": {"bin_width_cm-1": 50, "percent_of_modes": [0, 1, 4, 7, 10, 8, 11, 10, 12, 10, 6, 6, 5, 1, 0, 0, 5, 5, 0]}, "mean_frequency_cm-1": 414, "mean_frequency_by_element_cm-1": {"Mg": 317, "Si": 524, "N": 509}, "debye_temperature_of_the_mean_frequency_K": 794, "widest_gap_cm-1": 125, "branch_groups": [{"branches": 76, "range_cm-1": [0, 673], "kinetic_energy_percent": {"Mg": 55, "N": 39}}, {"branches": 8, "range_cm-1": [798, 921], "kinetic_energy_percent": {"N": 77, "Si": 21}}], "zero_point_energy_meV_per_atom": 77.0, "vibrational_free_energy_meV_per_atom": {"50 K": 77, "100 K": 76, "200 K": 71, "298 K": 59, "600 K": -12, "1000 K": -160}, "vibrational_entropy_J_per_K_mol_atoms": {"50 K": 0.3, "100 K": 2.3, "200 K": 8.6, "298 K": 14.8, "600 K": 29.3, "1000 K": 41.3}, "isochoric_heat_capacity_J_per_K_mol_atoms": {"50 K": 1.1, "100 K": 5.2, "200 K": 13.3, "298 K": 17.9, "600 K": 22.7, "1000 K": 24.1}, "isochoric_specific_heat_at_298_K_J_per_g_K": 0.887, "mean_on_site_force_constant_N_per_m": {"Mg": 166, "Si": 548, "N": 247}, "rms_displacement_along_one_axis_at_298_K_Å": {"Mg": 0.077, "Si": 0.055, "N": 0.073}, "rms_displacement_along_one_axis_at_0_K_Å": {"Mg": 0.051, "Si": 0.039, "N": 0.054}, "rms_displacement_by_axis_at_298_K_Å": {"Mg": {"a": 0.069, "b": 0.074, "c": 0.086}, "Si": {"a": 0.054, "b": 0.053, "c": 0.057}, "N": {"a": 0.067, "b": 0.071, "c": 0.081}}}, "structure": {"cell": {"a": 5.448, "b": 10.198, "c": 11.398}, "sites": [["Mg", "4a", 0, 0, 0.25], ["Mg", "8j", 0.2174, 0.0427, 0], ["Mg", "16k", 0.1057, 0.2712, 0.1202], ["Si", "4b", 0.5, 0, 0.25], ["N", "8j", 0.1291, 0.8449, 0], ["N", "16k", 0.1938, 0.3945, 0.3279]], "relaxed_in": "r²SCAN", "starting_structure": "a calculated one from the Alexandria database"}, "ground_state": {"method": "r²SCAN", "program": "dft", "energy_above_hull_meV_per_atom": 83, "magnetic_order": "none"}, "notes_on_the_results": {"notes": ["The zone's boundary is listed only where a wave doubles the cell. The softest mode there has 69% of its kinetic energy on Mg and 29% on N, and moves the atoms mostly along c. Mg moves furthest."]}, "run_times": {"this_property": ["r²SCAN single point (28 atoms, 96 k-points): 31 s on 4 vCPUs (AMD EPYC).", "r²SCAN single point, 102 runs: from 16 s (28 atoms, 96 k-points) to 54 s (56 atoms, 48 k-points) on 16 vCPUs, summing to 65 min.", "r²SCAN DFPT permittivity and Born charges with their ground state (28 atoms, 45 k-points, further k-points of its own for the field's response): 4 s on one H100 GPU.", "phonopy, phonon spectrum and thermal properties from given force constants (28 atoms): 9 s on 4 vCPUs (AMD EPYC).", "phonopy, phonon density of states from given force constants (28 atoms): 4 s on 4 vCPUs (AMD EPYC).", "phonopy, phonon dispersion from given force constants (28 atoms): 2 s on 4 vCPUs (AMD EPYC).", "Together these used 17 vCPU-hours and 4 s of an H100."]}}